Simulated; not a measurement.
{"material": "amorphous Si₆₇Zn₂₇Sr₆ oxide", "family": "silicate glasses and oxynitrides", "design": {"base": "Si", "second": "Zn", "second_percent": 27, "third": "Sr", "third_percent": 6, "fourth": null, "fourth_percent": 0, "nitrogen": 0}, "nominal_atomic_percent": {"O": 62.55, "Si": 25.09, "Sr": 2.25, "Zn": 10.11}, "method": "One cell of this glass, which learned potentials quenched from the melt and DFT then relaxed. One cell's values scatter about the glass's. Springs kept the hot anions from pairing. So fast a quench leaves more disorder than a real glass has, and the composition may really crystallise or unmix. VASP then calculated the cells in r²SCAN+rVV10 at one k-point, without spin. A cell counts as relaxed if no force is over 0.15 eV/Å. A learned potential proposes how the ions follow a strain or a field, and directions in which it slides are pinned. That can leave one cell's modulus a fifth too high. The moduli are Voigt's averages, an upper bound. Neighbours are counted within 1.32 times the cation's usual distance to its three nearest anions, and their means are over the cations. The mean bond length averages each kind of bond's median. The formation energy is from the elements' crystals and molecules, whose runs had their own cutoff and k-meshes, with no correction. The electrons' responses are plain r²SCAN's. The spectrum is of independent electrons on a finer mesh, with the empty bands raised by HSE06's shift. Tauc's line is fitted where α is 30,000 to 200,000 per cm, and no gap is given where it ends well below the cells' lowest transitions. The index is at 633 nm, from ε∞ in a finite field, with that spectrum's dispersion.", "check_against_measurements": {"summary": "Against measurements on dense films and bulk glasses of oxides and oxynitrides, this method's mean error, and its root-mean-square error in a change, were: density 1% low and 5% (45 cases); Young's modulus 18% low and 21% (29 cases); index 1% high and 3% (34 cases); dielectric constant κ 3% low and 37% (76 cases); Tauc gap 13% low and 23% (31 cases, and 1 with no value). Over amorphous materials of all sorts, they were 1% high and 2% for 50 bond lengths, and 1% high and 13% for 53 coordination numbers. No formation energy or thermal conductivity was compared.", "properties": {"density": {"bar": "met", "least_change_taken_as_resolved": "12%"}, "Young's modulus": {"bar": "missed, with an error in a change of 21% (23% among films), against a bar of 11% and 64% for predicting no change", "least_change_taken_as_resolved": "26%"}, "refractive index": {"bar": "missed, with an error in a change of 4.1% among films, against a bar of 3.5% and 19% for predicting no change", "least_change_taken_as_resolved": "7%"}, "dielectric constant κ": {"bar": "missed, with an error in a change of 37% (45% among films), against a bar of 15% and 90% for predicting no change", "least_change_taken_as_resolved": "45%"}, "Tauc gap": {"bar": "missed, with an error in a change of 23%, against a bar of 9% and 39% for predicting no change", "least_change_taken_as_resolved": "26%"}, "mean bond length": {"bar": "missed, with an error in a change of 2.7% among films, against a bar of 2% and 22% for predicting no change", "least_change_taken_as_resolved": "4%"}, "mean coordination number": {"bar": "missed, with an error in a change of 13% (15% among films), against a bar of 10% and 69% for predicting no change", "least_change_taken_as_resolved": "17%"}}}, "atoms_in_the_cell": {"O": 62, "Si": 25, "Sr": 2, "Zn": 10}, "density_g_per_cm3": 2.996, "youngs_modulus_gpa": 62.22, "mean_coordination": 4.135, "mean_bond_length_angstrom": 1.811, "formation_energy_ev_per_atom": -2.699, "bulk_modulus_gpa": 35.049, "shear_modulus_gpa": 25.836, "failures": [], "structure_from_the_learned_potential": {"cubic_cell_side_angstrom": 11.335, "positions_angstrom": {"O": [[4.623, 4.434, 10.661], [0.465, 0.616, 8.56], [7.13, 6.368, 4.31], [9.669, 9.223, 2.813], [0.221, 0.312, 11.233], [11.052, 9.623, 9.605], [8.43, 9.377, 0.518], [7.24, 10.382, 9.852], [11.24, 7.614, 0.686], [10.365, 9.351, 6.211], [8.152, 3.196, 7.22], [8.553, 7.082, 1.595], [7.879, 8.666, 5.603], [10.838, 2.718, 11.18], [1.431, 2.126, 1.715], [2.007, 2.057, 10.515], [9.445, 0.453, 9.553], [2.109, 7.236, 10.602], [8.713, 11.012, 4.916], [5.0, 8.182, 5.282], [0.96, 0.894, 6.015], [9.599, 6.651, 5.115], [0.962, 5.008, 8.778], [3.569, 4.636, 8.199], [3.839, 10.649, 2.334], [0.416, 5.571, 4.202], [7.132, 1.294, 8.592], [7.078, 5.011, 0.666], [9.709, 5.109, 7.852], [4.25, 2.229, 9.264], [8.296, 10.474, 7.49], [3.5, 9.361, 0.05], [5.905, 10.282, 0.736], [0.745, 5.226, 0.587], [5.969, 3.786, 8.373], [9.559, 7.5, 8.91], [4.909, 6.326, 2.219], [9.506, 4.984, 2.939], [2.36, 6.827, 1.816], [7.907, 0.69, 0.615], [3.053, 5.736, 4.112], [2.157, 10.057, 6.885], [7.986, 3.298, 10.009], [3.735, 1.841, 3.041], [3.025, 11.299, 9.084], [3.282, 0.024, 4.93], [9.868, 4.077, 5.385], [9.56, 5.136, 10.981], [3.191, 4.228, 1.999], [1.81, 4.959, 6.3], [4.824, 7.329, 10.244], [1.856, 3.374, 4.066], [10.659, 2.608, 7.365], [1.139, 10.09, 4.366], [7.033, 8.927, 2.795], [7.715, 6.593, 7.013], [4.806, 10.066, 7.442], [3.096, 8.669, 8.801], [7.569, 5.817, 9.442], [1.882, 2.707, 7.668], [3.999, 0.621, 0.065], [5.604, 0.057, 4.152]], "Si": [[4.567, 3.822, 9.228], [8.868, 9.916, 6.078], [0.803, 1.821, 0.24], [7.369, 10.602, 0.13], [2.541, 2.885, 2.656], [8.452, 8.614, 2.027], [4.12, 0.357, 3.548], [10.165, 5.302, 4.365], [7.278, 2.892, 8.535], [3.321, 1.22, 10.062], [3.331, 10.122, 8.041], [8.029, 11.308, 8.808], [8.018, 4.852, 10.703], [8.056, 7.059, 5.443], [0.658, 1.698, 7.384], [11.01, 11.2, 9.744], [4.317, 10.543, 0.786], [2.015, 4.33, 7.803], [3.395, 5.781, 2.51], [3.442, 8.12, 10.344], [8.686, 6.294, 8.338], [1.283, 6.743, 0.587], [9.628, 3.76, 6.937], [1.796, 10.927, 5.509], [1.798, 4.88, 4.693]], "Sr": [[5.313, 7.498, 7.61], [0.377, 8.1, 7.817]], "Zn": [[9.1, 1.874, 11.147], [10.018, 8.36, 10.692], [10.221, 5.926, 1.335], [7.312, 10.576, 3.761], [4.985, 10.027, 5.527], [5.658, 7.618, 3.619], [5.321, 5.929, 0.219], [11.322, 4.472, 10.301], [7.64, 5.633, 2.507], [10.727, 9.611, 4.218]]}}, "structure_relaxed_by_dft": {"cubic_cell_side_angstrom": 11.182, "positions_angstrom": {"O": [[4.48, 4.373, 10.513], [0.538, 0.625, 8.46], [6.985, 6.321, 4.263], [9.56, 8.411, 2.953], [0.282, 0.275, 11.126], [10.944, 9.471, 9.457], [8.476, 9.329, 0.632], [7.327, 10.102, 9.674], [11.031, 7.518, 0.687], [10.366, 9.14, 6.112], [7.979, 3.048, 7.009], [8.099, 6.931, 1.359], [7.796, 8.622, 5.547], [10.687, 2.675, 11.09], [1.437, 2.089, 1.77], [2.003, 2.076, 10.407], [9.37, 0.486, 9.435], [2.024, 7.105, 10.441], [8.91, 10.784, 4.644], [4.871, 8.088, 5.231], [0.924, 0.897, 5.896], [9.434, 6.514, 5.195], [0.888, 5.025, 8.674], [3.508, 4.686, 8.053], [3.922, 10.514, 2.342], [0.388, 5.571, 4.063], [6.971, 1.216, 8.512], [6.902, 4.715, 0.684], [9.446, 5.01, 7.754], [4.166, 2.203, 9.043], [8.336, 10.521, 7.247], [3.374, 9.244, 0.071], [5.84, 9.994, 0.594], [0.724, 5.13, 0.668], [5.872, 3.774, 8.209], [9.371, 7.412, 8.802], [4.897, 6.289, 2.182], [9.276, 4.983, 2.913], [2.344, 6.822, 1.799], [7.719, 0.694, 0.585], [3.039, 5.759, 4.085], [2.136, 9.906, 6.751], [7.89, 3.227, 9.802], [3.777, 1.878, 3.026], [2.966, 11.111, 9.004], [3.287, 0.071, 4.895], [9.812, 3.968, 5.287], [9.397, 5.055, 10.849], [3.173, 4.225, 1.989], [1.713, 5.089, 6.233], [4.746, 7.234, 10.107], [1.872, 3.387, 4.084], [10.475, 2.558, 7.34], [1.169, 10.016, 4.167], [6.935, 8.91, 2.772], [7.477, 6.546, 6.954], [4.794, 9.932, 7.417], [3.004, 8.507, 8.653], [7.366, 5.751, 9.38], [1.85, 2.756, 7.499], [4.02, 0.64, 0.074], [5.641, 0.142, 4.183]], "Si": [[4.473, 3.795, 9.067], [8.919, 9.785, 5.928], [0.814, 1.797, 0.294], [7.319, 10.407, 0.105], [2.548, 2.886, 2.672], [8.289, 8.377, 2.018], [4.157, 0.399, 3.546], [9.999, 5.257, 4.316], [7.137, 2.808, 8.365], [3.293, 1.211, 9.93], [3.287, 9.97, 7.926], [7.99, 11.15, 8.653], [7.863, 4.734, 10.578], [7.9, 7.006, 5.401], [0.653, 1.695, 7.27], [10.922, 11.043, 9.625], [4.289, 10.382, 0.767], [1.942, 4.368, 7.686], [3.377, 5.775, 2.484], [3.351, 8.003, 10.207], [8.464, 6.225, 8.255], [1.231, 6.653, 0.611], [9.45, 3.673, 6.821], [1.782, 10.787, 5.387], [1.759, 4.92, 4.629]], "Sr": [[5.045, 7.142, 7.469], [0.415, 7.838, 7.743]], "Zn": [[8.954, 1.865, 11.008], [9.831, 8.279, 10.535], [9.975, 5.914, 1.347], [7.312, 10.556, 3.698], [5.041, 9.918, 5.53], [5.559, 7.622, 3.561], [5.274, 5.844, 0.199], [11.153, 4.42, 10.207], [7.372, 5.491, 2.475], [10.658, 9.387, 4.015]]}}, "run_times": ["melt and quench on the learned potential PET-MAD-S 1.6 (with VASP's single points, to correct its pressure), 6 runs (99 to 101 atoms): 4,803 to 6,194 s each on 4 vCPUs (Intel Xeon).", "r²SCAN+rVV10 relaxation in VASP, 6 runs (99 to 101 atoms): 1,002 to 2,477 s each on 16 vCPUs (AMD EPYC).", "r²SCAN response to a field in VASP, 4 runs (99 to 101 atoms): 720 to 2,359 s each on 16 vCPUs (AMD EPYC, Intel Xeon).", "r²SCAN+rVV10 force constants in VASP, 4 runs (99 to 101 atoms): 851 to 1,544 s each on 16 vCPUs (AMD EPYC).", "r²SCAN+rVV10 elastic constants in VASP, 6 runs (99 to 101 atoms): 1,642 to 2,959 s each on 16 vCPUs (AMD EPYC, Intel Xeon).", "HSE06 levels in VASP, 4 runs (99 to 101 atoms): 145 to 303 s each on 16 vCPUs (AMD EPYC, Intel Xeon).", "r²SCAN optical spectrum in VASP, 4 runs (99 to 101 atoms): 713 to 978 s each on 16 vCPUs (AMD EPYC).", "r²SCAN response to a field in VASP (again, by damped steps, as the Born charges had missed their sum rule), 2 runs (99 atoms): 2,012 to 2,390 s each on 16 vCPUs (AMD EPYC, Intel Xeon)."]}